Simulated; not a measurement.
{"formula": "MnP2O7", "space_group": "P-1", "property": "refractive index and optical absorption", "method": {"name": "r²SCAN+U by independent particles, moved to HSE06's gap, without excitons, local fields, phonons or spin–orbit coupling", "program": "dft", "known_error": "We have no test on magnets, and in our tests on 54 other crystals with direct gaps over 1.2 eV, it missed the refractive index measured below the gap by 3% on average."}, "notes": ["In a magnet one shift for all transitions is crude, and those within an ion's own shell, which colour many such crystals, are missing.", "The onsets share the error of HSE06's gap. In our tests on 44 magnetic insulators of 3d metals, HSE06 missed the measured gap, mostly an edge of absorption, by 0.7 eV on average, and was usually too wide.", "The remaining notes are on the crystal's structure and ground state.", "In our tests on oxides, the gap in r²SCAN with a U missed measured ones by 0.5 eV on average, and was about as often too wide as too narrow.", "r²SCAN+U can choose the wrong magnetic order, or give one to a crystal that really has none."], "structure": {"cell": {"a": 4.684, "b": 6.744, "c": 7.778, "alpha": 91.31, "beta": 92.82, "gamma": 105.45}, "sites": [["Mn", "1a", 0, 0, 0], ["Mn", "1h", 0.5, 0.5, 0.5], ["P", "2i", 0.0229, 0.6378, 0.2616], ["P", "2i", 0.3886, 0.7544, 0.8109], ["O", "2i", 0.1231, 0.8289, 0.1579], ["O", "2i", 0.1452, 0.3331, 0.5816], ["O", "2i", 0.1929, 0.534, 0.864], ["O", "2i", 0.2045, 0.9081, 0.8236], ["O", "2i", 0.2954, 0.5626, 0.3047], ["O", "2i", 0.3448, 0.2093, 0.0618], ["O", "2i", 0.4548, 0.7344, 0.622]], "relaxed_in": "r²SCAN+U (U = 1.7 eV on Mn)", "starting_structure": "a calculated one from the Materials Project"}, "values": {"refractive_index_at_long_wavelengths": 1.91, "electronic_permittivity": 3.64, "refractive_index_at_589_nm": 1.99, "refractive_index_at_589_nm_by_polarisation": {"at 46° from b": 1.91, "at 20° from c": 2.0, "at 31° from a": 2.06}, "birefringence_at_long_wavelengths": 0.113, "birefringence_at_589_nm": 0.148, "abbe_number": 14, "onset_of_direct_absorption_at_1_per_μm_eV": 3.38, "onset_above_band_gap_eV": 0.24, "onset_of_direct_absorption_at_10_per_μm_eV": 3.59, "direct_absorption_at_589_nm_per_μm": 0, "efficiency_of_an_ideal_solar_cell_0.5_μm_thick_by_direct_absorption_percent": 1.8}, "ground_state": {"method": "r²SCAN+U", "program": "dft", "energy_above_hull_meV_per_atom": 0, "magnetic_order": "antiferromagnetic"}, "notes_on_the_results": {"notes": ["Every transition is moved up by 1.23 eV, which makes the least direct gap 3.25 eV, as in HSE06. The band gap in HSE06 is 3.14 eV, and without phonons nothing is absorbed between the two.", "The transition across r²SCAN+U's least direct gap is forbidden or nearly so: its Kane energy 2|p|²/m is under 0.01 eV. The first transition at that point whose mean Kane energy is 1 eV or more lies 1.97 eV higher.", "Some polarisation reaches 1 per μm at 3.33 eV, and at 3.56 eV all of them do, a spread of 0.23 eV. The first polarisation lies at 18° from c and the last at 53° from b, 84° apart.", "Up to 10 eV, the mean ε₂, smoothed, has peaks of 3.9 at 4.8 eV and 1.1 at 8.8 eV.", "Sunlight (AM1.5G) offers 1.2 mA/cm² above the band gap of 3.14 eV, of which a film 500 nm thick on a mirror, with no reflection at its front, absorbs 0.7 by direct transitions. With only the radiative loss of a perfect absorber with that gap, a film's efficiency would be 1.8%."]}, "run_times": {"this_property": ["HSE06 single point with band energies (40 atoms, 20 k-points, bands at 7 k-points, spin-polarised): 1.9 min on 16 vCPUs (AMD EPYC).", "r²SCAN+U single point with independent-particle optics, 2 runs (40 atoms, 96 k-points, spin-polarised): 1.9 min (1 k-point for the optics, 75 empty bands) and 69 min (128 empty bands) on 16 vCPUs (AMD EPYC).", "Together these used 19 vCPU-hours."]}}